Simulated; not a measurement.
{"formula": "Y5Si3", "space_group": "P6_3/mcm", "property": "relaxed structure and ground state", "method": {"name": "MS2", "program": "VASP 6.6.1", "in_general": "The crystal is relaxed with density functional theory in VASP, a plane-wave PAW code, using MS2, a meta-GGA functional, with spin. DFT starts from a learned potential's guess (PET-MAD or PET-OMat) where that lies near the starting structure, and from the starting structure too where the guess goes far. A few collinear magnetic orders are tried wherever a moment survives, and the relaxation keeps the starting symmetry unless such an order lowers it. All this is at 0 K, for perfectly ordered crystals, without zero-point energy, spin–orbit coupling, a Hubbard U or long-range dispersion forces. VASP gives the energies, forces and stresses, and our own optimiser moves the atoms and the cell, with the stress corrected for the finite cutoff. In our tests, runs on one structure settled in states up to 0.17 eV per atom apart, and volumes were up to 8% too small."}, "structure": {"cell": {"a": 8.438, "c": 6.351}, "sites": [["Y", "4d", "1/3", "2/3", 0], ["Y", "6g", 0.2429, 0, 0.25], ["Si", "6g", 0.6051, 0, 0.25]], "relaxed_in": "MS2", "starting_structure": "a calculated one from the Materials Project", "before_relaxation": {"space_group": "P6_3/mcm", "cell": {"a": 8.453, "c": 6.401}, "sites": [["Y", "4d", "1/3", "2/3", 0], ["Y", "6g", 0.2434, 0, 0.25], ["Si", "6g", 0.6061, 0, 0.25]]}}, "values": {"volume_Å3_per_atom": 24.48, "density_g_per_cm3": 4.48, "formation_energy_eV_per_atom": -0.738, "band_gap_eV": 0.0, "magnetic_order": "none"}, "notes_on_the_results": {"notes": ["Relaxed Y₅Si₃: space group P6_3/mcm, 16 atoms in the primitive cell, 24.48 Å³ per atom, 4.48 g/cm³", "Neighbours: Y1 has 6 Si at 3.04 Å and 8 Y (2 at 3.18 and 6 at 3.63 Å). Y2 has 5 Si (2 at 2.91, 1 at 3.06 and 2 at 3.42 Å) and 10 Y (2 at 3.55, 4 at 3.63 and 4 at 3.78 Å). Si has 9 Y (7 at 2.91 to 3.06 and 2 at 3.42 Å). The shortest Si–Si distance is 3.64 Å.", "Formation energy: −0.738 eV per atom, from hcp Y (space group P6_3/mmc, ferromagnetic in MS2, unlike the real metal) and Si (space group Fd-3m).", "Magnetism: no moments. No lower state came from starting with parallel spins.", "Band gap (MS2): none, so it is a metal. The density of states at the Fermi level, averaged over about 0.1 eV, is 0.52 per eV per atom."]}, "run_times": {"this_calculation": ["VASP, MS2 single point, 3 runs (16 atoms, light settings): from 3.1 min (80 k-points) to 15 min (80 k-points, spin-polarised) on 4 vCPUs (AMD EPYC), summing to 27 min.", "VASP, MS2 single point (16 atoms, 175 k-points): 2.2 min on 16 vCPUs (Intel Xeon).", "The learned potential PET-OMat, finite-difference Hessian to precondition DFT's relaxation (16 atoms): 11 s on 4 vCPUs (AMD EPYC).", "VASP, MS2 relaxation (16 atoms, 80 k-points, 3 steps): 5.5 min on 16 vCPUs (Intel Xeon).", "VASP, MS2 single point with band energies (16 atoms, 150 k-points, bands at 64 k-points): 7.9 min on 16 vCPUs (Intel Xeon).", "Together these used 6.0 vCPU-hours."]}}